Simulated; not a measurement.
{"formula": "Rb3NaU2Te6", "space_group": "C2/m", "property": "band gap", "method": {"name": "HSE06, without phonons or spin–orbit coupling", "program": "dft", "known_error": "In our tests HSE06 gave no result for about one crystal in 500."}, "notes": ["The remaining notes are on the crystal's structure and ground state.", "A partly filled 5f shell has several states in r²SCAN, and a calculation can end in one that is up to 0.1 eV per atom above the lowest, with another gap and another ranking of the magnetic orders. In our tests, r²SCAN's volumes for metals with moments on uranium ran from 4% too small to 7% too large.", "DFT can miss strong correlation in the 5f bands of uranium, so the real states at the Fermi level may be quite different.", "The ground state's two gaps alone don't show whether spin–orbit coupling has inverted the bands.", "r²SCAN+rVV10 can give a metal moments that are too large, or that the real one lacks, and can choose the wrong order."], "caution": "The crystal's structure or ground state is in some doubt; see the notes after the results.", "structure": {"cell": {"a": 7.912, "b": 13.685, "c": 8.804, "beta": 107.28}, "sites": [["Rb", "2a", 0, 0, 0], ["Rb", "4g", 0, 0.3423, 0], ["Na", "2d", 0, 0.5, 0.5], ["U", "4h", 0, 0.1675, 0.5], ["Te", "4i", 0.2149, 0, 0.6997], ["Te", "8j", 0.245, 0.3231, 0.7049]], "relaxed_in": "r²SCAN+rVV10", "starting_structure": "a calculated one from the Alexandria database"}, "values": {"band_gap_eV": null}, "ground_state": {"method": "r²SCAN+rVV10", "program": "dft", "energy_above_hull_meV_per_atom": 0, "band_gap_eV": 0.0, "band_gap_with_spin_orbit_eV": 0.07, "magnetic_order": "ferromagnetic", "kind_of_order_is_decided_in_this_method": false}, "notes_on_the_results": {"notes": ["HSE06 gave no result. The electrons did not reach self-consistency.", "The remaining notes are on the crystal's structure and ground state.", "The ground state's moments on uranium are the spins alone, without the orbital moments that spin–orbit coupling brings. The real moments on uranium, and their order, may be quite different, and in many such metals they vanish.", "The magnetic order is undecided, since an order that lay near or below parallel spins in rougher runs has no final run on this structure.", "The gap depends on the magnetic order: on the k-points of the final runs in r²SCAN+rVV10, an order with opposed spins at +11.4 meV per U has a gap of about 0.4 eV, where the given order has none.", "The ground state's bands, in r²SCAN+rVV10, touch or overlap only slightly, and that functional can close a real gap."]}, "run_times": {"this_property": ["HSE06 single point with band energies, with its SCF unconverged, 8 runs (12 atoms, 3×3×3 k-mesh, bands at 13 k-points, spin-polarised): 62 s to 5.7 min each on 32 vCPUs, summing to 24 min.", "PBEsol+U single point, 3 runs (12 atoms, 8 k-points, spin-polarised): 26 s to 6.0 min each on 4 vCPUs (Intel Xeon), summing to 10 min.", "PBEsol+U search for the lowest filling of the orbitals (12 atoms, 8 k-points, spin-polarised, light settings): 5.3 min on 4 vCPUs (Intel Xeon).", "Together these used 14 vCPU-hours."]}}